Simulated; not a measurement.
{"formula": "CsSr2IO6", "space_group": "R3", "property": "effective masses", "method": {"name": "r²SCAN without spin–orbit coupling or phonons, as the bare bands' conductivity masses, averaged over each edge's carriers at 300 K", "program": "The DFT code and BoltzTraP2 26.3.1", "known_error": "We have no test on bands as narrow as its holes', whose masses depend strongly on the functional, and whose real carriers often hop as small polarons, while in our tests the electrons' masses of 12 semiconductors were 8% off HSE06's."}, "notes": ["A carrier's mass is the harmonic mean over directions.", "The distance to the next band is the least at one k-point, among the states within 0.1 eV of the edge.", "Values are capped at 50 mₑ. A heavier mass is only rough, and the interpolation's noise can make it far too light.", "Coordinates of k are in the reciprocal axes of the conventional cell.", "The remaining notes are on the crystal's structure and ground state.", "The gap in r²SCAN is typically 20 to 30% too narrow, by our tests."], "values": {"electron_mass_mₑ": 0.68, "electron_masses_by_direction_mₑ": {"in the ab plane": 0.68, "along c": 0.67}, "electron_density_of_states_mass_mₑ": 0.65, "effective_density_of_conduction_states_at_300_K_per_cm3": 1.3e+19, "conduction_bottom_at": "Γ", "distance_to_the_next_conduction_band_eV": 2.64, "hole_mass_mₑ": 10, "hole_masses_by_direction_mₑ": {"in the ab plane": 7.2, "along c": "over 50"}, "hole_density_of_states_mass_mₑ": 11, "effective_density_of_valence_states_at_300_K_per_cm3": 8.8e+20, "valence_top_at": "zone-boundary point k = (0, 0, 1.5)", "distance_to_the_next_valence_band_eV": 0.03}, "structure": {"cell": {"a": 6.115, "c": 16.694}, "sites": [["Cs", "3a", 0, 0, 0], ["Sr", "3a", 0, 0, 0.2175], ["Sr", "3a", 0, 0, 0.7473], ["I", "3a", 0, 0, 0.5495], ["O", "9b", 0.042, 0.2782, 0.4877], ["O", "9b", 0.1337, 0.7399, 0.2862]], "relaxed_in": "r²SCAN", "starting_structure": "a calculated one from the Alexandria database"}, "ground_state": {"method": "r²SCAN", "program": "dft", "energy_above_hull_meV_per_atom": 69, "magnetic_order": "none"}, "notes_on_the_results": {"notes": ["Holes, whose edge lies at the zone-boundary point k = (0, 0, 1.5): 7.21 mₑ in the ab plane and 53 along c, with a harmonic mean of 10.1. Their density-of-states mass, with all bands and valleys, is 10.7 mₑ. At the edge's own wavevector, the next band lies 0.13 eV lower. Among the states within 0.1 eV of the edge, that vertical distance falls to about 0.03 eV."]}, "run_times": {"this_property": ["r²SCAN single point with band energies, 2 runs (10 atoms, 4×4×4 k-mesh): 23 s (bands at 60 k-points) and 24 s (bands at 58 k-points) on 4 vCPUs (Intel Xeon).", "r²SCAN single point with band energies, 3 runs (10 atoms, 4×4×4 k-mesh): from 7 s (bands at 320 k-points) to 24 s (bands at 162 k-points) on 16 vCPUs, summing to 43 s.", "BoltzTraP2, band interpolation and Boltzmann transport (10 atoms, 4 bands, 248 irreducible k-points): 7 s on 4 vCPUs (AMD EPYC).", "Together these used 15 vCPU-minutes."]}}